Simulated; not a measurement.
{"series": "Wet etching by HF, with 4 further water molecules: Si–OSiH₃, with OH or OSiH₃ on the centre", "what_changes": "the number of OSiH₃ groups on the centre", "about": "These values are gathered from the members' own records, and the series may have further members that aren't given here. A pair of members is compared in the methods that have both. The methods disagree on it if two put it in opposite orders, each by more than any stated margin, and it's otherwise too close to tell if one is within that margin. Signs are counted likewise. A percentage is null where the mean size is within the margin. Agreement between methods doesn't show that they're right.", "quantities": [{"quantity": "the free-energy barrier at 25 °C, in kJ/mol, as the largest rise from the separate reactants, their complex or an intermediate", "methods_and_checks": ["Each cluster is a free molecule, whose name gives the bond that breaks after a dash, or as atoms 1 and 2 of its SMILES, and one step's rate isn't a film's etch rate. The functionals' values are def2-TZVPD single points by PySCF 2.15.1, in SMD water unless another continuum is named, on B3LYP-D4's structures, which a learned potential proposed, and with B3LYP-D4's vibrations. Any CCSD(T) is Psi4 1.11's DLPNO, with MP2's correction to the basis limit and ωB97M-V's solvation. The separate reactants are the cluster alone, and the etchant with its waters, each at 1 mol/L but for water, which is pure. Every method's barrier is along the path whose top is the lowest found by ωB97M-V, though it may start from a minimum beside that path, and every method's highest free energy is on that same path, which needn't be the lowest by the other methods. These calculations missed their check against measurements. ωB97M-V's barriers are 13 kJ/mol (17%) off on average for molecules in water, and order 49 of 53 clearly different pairs rightly, but its differences are about as far off as the measured ones are large. Against films' etch rates it's 27 kJ/mol (30%) off for Si, Ge and their compounds, and 44 (54%) too low for metals' oxides. It orders only 24 of 35 clear pairs of films rightly, and wrongly makes nitride faster than silica in dilute HF, and Ge slower than Si in H₂O₂."], "members": [{"member": "Si(OH)₃–OSiH₃", "note": "Associative.", "ωB97M-V": 58.1, "PBE0-D3(BJ)": 56.9, "r²SCAN-D4": 48.5, "LC-ωPBE-D3(BJ)": 60.3, "ωB97M-V in C-PCM": 69.6}, {"member": "Si(OSiH₃)(OH)₂–OSiH₃", "note": "Associative.", "ωB97M-V": 59.5, "PBE0-D3(BJ)": 61.1, "r²SCAN-D4": 50.0, "LC-ωPBE-D3(BJ)": 64.1, "ωB97M-V in C-PCM": 69.3}], "agreement": {"margin": 4.0, "all methods": {"on_each_member's_sign": {"agree": 2, "disagree": 0}, "on_each_pair's_order": {"agree": 0, "disagree": 0, "too_close_to_tell": 1}}, "PBE0-D3(BJ) against ωB97M-V": {"on_each_member's_sign": {"agree": 2, "disagree": 0}, "on_each_pair's_order": {"agree": 0, "disagree": 0, "too_close_to_tell": 1}, "mean_difference": 0.2, "mean_absolute_difference_as_percent_of_the_mean_size": 2.4, "mean_absolute_difference_in_changes_between_members_as_percent_of_their_mean_size": null}, "r²SCAN-D4 against ωB97M-V": {"on_each_member's_sign": {"agree": 2, "disagree": 0}, "on_each_pair's_order": {"agree": 0, "disagree": 0, "too_close_to_tell": 1}, "mean_difference": -9.55, "mean_absolute_difference_as_percent_of_the_mean_size": 16.2, "mean_absolute_difference_in_changes_between_members_as_percent_of_their_mean_size": null}, "LC-ωPBE-D3(BJ) against ωB97M-V": {"on_each_member's_sign": {"agree": 2, "disagree": 0}, "on_each_pair's_order": {"agree": 0, "disagree": 0, "too_close_to_tell": 1}, "mean_difference": 3.4, "mean_absolute_difference_as_percent_of_the_mean_size": 5.8, "mean_absolute_difference_in_changes_between_members_as_percent_of_their_mean_size": null}, "ωB97M-V in C-PCM against ωB97M-V": {"on_each_member's_sign": {"agree": 2, "disagree": 0}, "on_each_pair's_order": {"agree": 0, "disagree": 0, "too_close_to_tell": 1}, "mean_difference": 10.6, "mean_absolute_difference_as_percent_of_the_mean_size": 18.1, "mean_absolute_difference_in_changes_between_members_as_percent_of_their_mean_size": null}}}, {"quantity": "the path's highest free energy above the separate reactants at 25 °C, in kJ/mol", "methods_and_checks": ["Each cluster is a free molecule, whose name gives the bond that breaks after a dash, or as atoms 1 and 2 of its SMILES, and one step's rate isn't a film's etch rate. The functionals' values are def2-TZVPD single points by PySCF 2.15.1, in SMD water unless another continuum is named, on B3LYP-D4's structures, which a learned potential proposed, and with B3LYP-D4's vibrations. Any CCSD(T) is Psi4 1.11's DLPNO, with MP2's correction to the basis limit and ωB97M-V's solvation. The separate reactants are the cluster alone, and the etchant with its waters, each at 1 mol/L but for water, which is pure. Every method's barrier is along the path whose top is the lowest found by ωB97M-V, though it may start from a minimum beside that path, and every method's highest free energy is on that same path, which needn't be the lowest by the other methods. These calculations missed their check against measurements. ωB97M-V's barriers are 13 kJ/mol (17%) off on average for molecules in water, and order 49 of 53 clearly different pairs rightly, but its differences are about as far off as the measured ones are large. Against films' etch rates it's 27 kJ/mol (30%) off for Si, Ge and their compounds, and 44 (54%) too low for metals' oxides. It orders only 24 of 35 clear pairs of films rightly, and wrongly makes nitride faster than silica in dilute HF, and Ge slower than Si in H₂O₂."], "members": [{"member": "Si(OH)₃–OSiH₃", "ωB97M-V": 58.1, "PBE0-D3(BJ)": 56.9, "r²SCAN-D4": 48.5, "LC-ωPBE-D3(BJ)": 60.3, "ωB97M-V in C-PCM": 69.6}, {"member": "Si(OSiH₃)(OH)₂–OSiH₃", "ωB97M-V": 59.5, "PBE0-D3(BJ)": 61.1, "r²SCAN-D4": 50.0, "LC-ωPBE-D3(BJ)": 64.1, "ωB97M-V in C-PCM": 69.3}], "agreement": {"margin": 4.0, "all methods": {"on_each_member's_sign": {"agree": 2, "disagree": 0}, "on_each_pair's_order": {"agree": 0, "disagree": 0, "too_close_to_tell": 1}}, "PBE0-D3(BJ) against ωB97M-V": {"on_each_member's_sign": {"agree": 2, "disagree": 0}, "on_each_pair's_order": {"agree": 0, "disagree": 0, "too_close_to_tell": 1}, "mean_difference": 0.2, "mean_absolute_difference_as_percent_of_the_mean_size": 2.4, "mean_absolute_difference_in_changes_between_members_as_percent_of_their_mean_size": null}, "r²SCAN-D4 against ωB97M-V": {"on_each_member's_sign": {"agree": 2, "disagree": 0}, "on_each_pair's_order": {"agree": 0, "disagree": 0, "too_close_to_tell": 1}, "mean_difference": -9.55, "mean_absolute_difference_as_percent_of_the_mean_size": 16.2, "mean_absolute_difference_in_changes_between_members_as_percent_of_their_mean_size": null}, "LC-ωPBE-D3(BJ) against ωB97M-V": {"on_each_member's_sign": {"agree": 2, "disagree": 0}, "on_each_pair's_order": {"agree": 0, "disagree": 0, "too_close_to_tell": 1}, "mean_difference": 3.4, "mean_absolute_difference_as_percent_of_the_mean_size": 5.8, "mean_absolute_difference_in_changes_between_members_as_percent_of_their_mean_size": null}, "ωB97M-V in C-PCM against ωB97M-V": {"on_each_member's_sign": {"agree": 2, "disagree": 0}, "on_each_pair's_order": {"agree": 0, "disagree": 0, "too_close_to_tell": 1}, "mean_difference": 10.6, "mean_absolute_difference_as_percent_of_the_mean_size": 18.1, "mean_absolute_difference_in_changes_between_members_as_percent_of_their_mean_size": null}}}, {"quantity": "the free energy of the whole reaction with the neutral reagent, between separate molecules with no explicit water at 25 °C, in kJ/mol", "methods_and_checks": ["Each cluster is a free molecule, whose name gives the bond that breaks after a dash, or as atoms 1 and 2 of its SMILES, and one step's rate isn't a film's etch rate. The functionals' values are def2-TZVPD single points by PySCF 2.15.1, in SMD water unless another continuum is named, on B3LYP-D4's structures, which a learned potential proposed, and with B3LYP-D4's vibrations. Any CCSD(T) is Psi4 1.11's DLPNO, with MP2's correction to the basis limit and ωB97M-V's solvation. The separate reactants are the cluster alone, and the etchant with its waters, each at 1 mol/L but for water, which is pure.", "Against eight measured equilibria, ωB97M-V's net reactions are 28 kJ/mol (109%) too favourable for the four in which HF replaces a borate's OH, and 6 (47%) off on average for the rest.", "Against the NBS tables (Wagman et al., J. Phys. Chem. Ref. Data 11, Suppl. 2, 1982), ωB97M-V in SMD hydrates a lone HF 14 kJ/mol (43%) too weakly, and a water 4 kJ/mol (16%) too strongly, which by itself makes the side with HF too high."], "members": [{"member": "Si(OH)₃–OSiH₃", "ωB97M-V": -29.5, "PBE0-D3(BJ)": -27.8, "r²SCAN-D4": -32.4, "LC-ωPBE-D3(BJ)": -26.5, "CCSD(T)": -28.0, "ωB97M-V in C-PCM": -26.4}, {"member": "Si(OSiH₃)(OH)₂–OSiH₃", "ωB97M-V": -26.8, "PBE0-D3(BJ)": -24.6, "r²SCAN-D4": -29.7, "LC-ωPBE-D3(BJ)": -23.0, "CCSD(T)": -25.6, "ωB97M-V in C-PCM": -24.1}], "agreement": {"margin": 4.0, "all methods": {"on_each_member's_sign": {"agree": 2, "disagree": 0}, "on_each_pair's_order": {"agree": 0, "disagree": 0, "too_close_to_tell": 1}}, "PBE0-D3(BJ) against ωB97M-V": {"on_each_member's_sign": {"agree": 2, "disagree": 0}, "on_each_pair's_order": {"agree": 0, "disagree": 0, "too_close_to_tell": 1}, "mean_difference": 1.95, "mean_absolute_difference_as_percent_of_the_mean_size": 6.9, "mean_absolute_difference_in_changes_between_members_as_percent_of_their_mean_size": null}, "r²SCAN-D4 against ωB97M-V": {"on_each_member's_sign": {"agree": 2, "disagree": 0}, "on_each_pair's_order": {"agree": 0, "disagree": 0, "too_close_to_tell": 1}, "mean_difference": -2.9, "mean_absolute_difference_as_percent_of_the_mean_size": 10.3, "mean_absolute_difference_in_changes_between_members_as_percent_of_their_mean_size": null}, "LC-ωPBE-D3(BJ) against ωB97M-V": {"on_each_member's_sign": {"agree": 2, "disagree": 0}, "on_each_pair's_order": {"agree": 0, "disagree": 0, "too_close_to_tell": 1}, "mean_difference": 3.4, "mean_absolute_difference_as_percent_of_the_mean_size": 12.1, "mean_absolute_difference_in_changes_between_members_as_percent_of_their_mean_size": null}, "CCSD(T) against ωB97M-V": {"on_each_member's_sign": {"agree": 2, "disagree": 0}, "on_each_pair's_order": {"agree": 0, "disagree": 0, "too_close_to_tell": 1}, "mean_difference": 1.35, "mean_absolute_difference_as_percent_of_the_mean_size": 4.8, "mean_absolute_difference_in_changes_between_members_as_percent_of_their_mean_size": null}, "ωB97M-V in C-PCM against ωB97M-V": {"on_each_member's_sign": {"agree": 2, "disagree": 0}, "on_each_pair's_order": {"agree": 0, "disagree": 0, "too_close_to_tell": 1}, "mean_difference": 2.9, "mean_absolute_difference_as_percent_of_the_mean_size": 10.3, "mean_absolute_difference_in_changes_between_members_as_percent_of_their_mean_size": null}}}]}